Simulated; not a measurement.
{"film": "amorphous Ga–Zn oxide (Ga:Zn = 5:1)", "defect": "one added F", "series": "Added F atoms in amorphous Ga–Zn oxide (Ga:Zn = 5:1), from site to site", "method": "Plane-wave PAW DFT in our DFT code, at the one k-point (¼, ¼, ¼) and at the film's own fixed lattice. r²SCAN found the structures, with the middle of a smooth cutoff at 330 eV in the searches and then at 540 eV. HSE06, DD-PBE0 and HISS are single points at those structures, at 510 eV. DD-PBE0 has 1/ε∞ = 0.309 of exact exchange, by the film's calculated ε∞, and HISS is a double range-separated hybrid. An even number of electrons was relaxed without spin, and then tested for a lower magnetic state in r²SCAN, but not in the hybrids. \"HSE06, relaxed\" is no single point, but has each structure converged again in HSE06. At each charge DFT relaxed starting structures about the site. Where a first round of those gave a form of the wanted sort, with an even number of electrons, a learned potential proposed more. The lowest form of that sort was taken, which needn't be the lowest in the cell. Where hops were searched, it then settled, step by step, into any lower minimum that it reaches with its charge kept, either over less than 0.2 eV or, if that minimum is no hop away, by a way no higher than its lowest hop. The film wasn't annealed about it. Only the ion F⁻ was searched, between the film's atoms or in the place of an O that it pushes out. The first starts lay within about 3.5 Å of the chosen O, and were followed wherever they relaxed to. A formation energy has the Fermi level at the same method's conduction edge, counts F from ½F₂ at rest, and has Kumagai and Oba's correction for a charge's images. The edges are from a 2×2×2 mesh through Γ. Electrons that spread over more than a quarter of the atoms are the band's, and give no value. Atoms' charges and spins, lengths and harmonic wavenumbers are r²SCAN's, the last with all but the defect's own atoms held. A free energy adds the ideal gases, those atoms' modes and an O₂'s spin states, less the chosen O's three modes for each O of the film that those atoms include or replace, and no other change in the film's vibrations or edges. To see whether the glass itself had relaxed, each of r²SCAN's forms was undone and relaxed, which can miss a gain. A form one hop away wasn't, and may include one. It's the end of a hop that was recorded, and others may end lower. In, Ga and Zn count as bonded to O, F or N within 2.65, 2.35 and 2.5 Å, and to Cl within 0.35 more. Two anions are bonded within 2.1 Å, or 2.3 with Cl. A metal's count of O leaves out an added O₂. Its bond to O is broken or made if it passes that length by 0.15 Å on both sides. Coordinates are in Å from the middle of the defect's anions, or from the O that has most of a lone hole, as are a form's distances to the chosen site and to other forms. The film's change leaves out any atom that is added or taken out, with its bonds.", "film's_making": "The film is modelled by 8 cubic, periodic and stoichiometric cells of 174 atoms, with no surface and no hydrogen of their own. A learned potential cooled each from a melt, at 10 K/ps from 1,900 to 700 K, at no pressure. r²SCAN relaxed the cells to zero pressure, though a cube keeps a shear stress of about 1 GPa, and aged them: it put a vacancy (neutral, and +2) or a proton at each O, or a hydride beside each metal atom, relaxed, undid that and relaxed again, and kept any form that was over 0.04 eV lower with no O–O or metal–metal bond. A wider search can still find lower ones. A sputtered or ALD film isn't made so, and its structure may differ.", "known_errors": "At 30 sites of ten such defects in three compositions, r²SCAN's search was repeated with up to twice the starts and other random shakes. Of their 55 forms, 51 kept their energy within 0.05 eV. The other four differed by 0.3 to 0.5 eV (20 to 35% of r²SCAN's mean gap), two each way, so a search can miss a lower form. In cells four times as large, relaxed again in r²SCAN at the lower cutoff and with no new search, 55 formation energies moved by 0.13 eV, and 39 levels by 0.12 (root mean squares; both about 9% of that gap). Those of charged added O, of two holes and of two trapped electrons moved by up to 0.5. At the same structures, 16 r²SCAN levels differed in VASP by 0.04 eV, and 47 formation energies by 0.08 (root mean squares; 3 and 6% of that gap).", "lab_check": "No energy or level of this defect in an amorphous film was compared with a measurement, so those and their trends with composition are unchecked. In crystals, the enthalpies of making ZnF₂ and GaF₃ from their metals' oxides and F₂, with O₂ given off, were compared with measured ones, at 298 K and with r²SCAN's harmonic modes. HSE06's were 2.5% off (0.05 eV for each F; a root mean square), within our bar of 0.2 eV, r²SCAN's and DD-PBE0's 3%, and HISS's 6%. HSE06's gap of amorphous InGaZnO₄ is 21% under measured ones, and DD-PBE0's and HISS's are 8 to 9% over.", "cell": {"atoms": "Ga60 Zn12 O102", "side_Å": 12.78, "film's_density_g/cm³": 5.2}, "site": "cell 6, site 113, an O that was chosen at random, apart from its cell's others", "cell's_gap_eV": {"r²SCAN": 2.15, "HSE06": 3.37, "DD-PBE0": 4.68, "HISS": 4.33, "HSE06, relaxed": 3.42}, "calculated_static_permittivity_in_the_correction": 11.0, "charges": [{"charge": "−1", "starting_structures": "45", "it_is": "a fluoride ion", "its_anions": [{"atom": "F", "its_metals_(and_how_many_O_each_has)": "Ga at 1.96 Å (4 O), Ga at 2.06 Å (4 O)", "Bader_charge_e": -0.8}], "from_the_chosen_site_Å": 5.01, "film's_change": {"furthest_move": "O by 1.58 Å", "move_over_0.5_Å": "1 O", "bonds_made": "1 Ga–O"}, "atoms_within_3.5_Å_xyz": "F 0.00 0.00 0.00; Ga -0.30 0.04 1.94; Ga 1.02 0.54 -1.70; O 0.22 1.83 1.81; O -0.47 1.74 -1.86; Ga -2.06 1.37 -1.02; O 1.76 -1.18 -1.70; O 0.61 -1.59 2.18; O -0.24 -2.68 -0.68; O -2.65 -0.38 -1.01; O -2.09 -0.67 1.98; O 2.24 1.74 -0.83; O -2.30 1.96 0.66; Ga 0.97 -2.84 0.82; Ga 1.63 2.58 0.77; O -0.73 -0.98 -3.02; Ga -3.16 -1.23 0.55", "its_own_atoms'_wavenumbers_cm⁻¹": [387, 263, 196], "formation_energy_eV": {"r²SCAN": -3.82, "HSE06": -3.86, "DD-PBE0": -4.5, "HISS": -4.49, "HSE06, relaxed": -3.88}, "of_which_the_images'_correction_in_r²SCAN_eV": 0.12, "to_add_for_a_free_energy_eV": {"against": "1 bar of F₂", "100 °C": 0.32, "250 °C": 0.45}}], "note_on_the_runs": "A run of rough relaxations has up to four, with the time of all and the steps of the longest.", "run_times": ["rough r²SCAN relaxations of a search, in our DFT code, 14 runs (174 to 175 atoms): 86 to 2,013 s each on 4 vCPUs (AMD EPYC, Intel Xeon).", "relaxations with a learned potential, and not DFT (175 atoms): 9 s on one shared H100.", "r²SCAN relaxation and single point, in our DFT code, 2 runs (174 to 175 atoms): 229 to 545 s each on 8 vCPUs (AMD EPYC, Intel Xeon).", "single points in HSE06, DD-PBE0, HISS, with the search for lower states, in our DFT code, 2 runs (174 to 175 atoms): 50 to 67 s each on one H100.", "HSE06 relaxation and single point, in our DFT code, 2 runs (174 to 175 atoms): 21 to 31 s each on one H100.", "r²SCAN force constants by finite differences, in our DFT code, 2 runs (174 to 175 atoms): 390 to 514 s each on 8 vCPUs (Intel Xeon).", "the molecule F₂ in each method, with its modes, in our DFT code (2 atoms): 155 s on 8 vCPUs (AMD EPYC).", "single points in r²SCAN, HSE06, DD-PBE0, HISS, with the search for lower states, in our DFT code (174 atoms): 133 s on one H100.", "single points in HSE06, with the search for lower states, in our DFT code (174 atoms): 40 s on one H100."]}